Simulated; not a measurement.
{"film": "amorphous In–Ga–Zn oxide (In:Ga:Zn = 5:1:6)", "defect": "an oxygen vacancy", "series": "Oxygen vacancies in amorphous In–Ga–Zn oxide (In:Ga:Zn = 5:1:6), from site to site", "method": "Plane-wave PAW DFT in our DFT code, at the one k-point (¼, ¼, ¼) and at the film's own fixed lattice. r²SCAN found the structures, with the middle of a smooth cutoff at 330 eV in the searches and then at 540 eV. HSE06, DD-PBE0 and HISS are single points at those structures, at 510 eV. DD-PBE0 has 1/ε∞ = 0.256 of exact exchange, by the film's calculated ε∞, and HISS is a double range-separated hybrid. An even number of electrons was relaxed without spin, and then tested for a lower magnetic state in r²SCAN, but in the hybrids only at saddles with a narrow gap. \"HSE06, relaxed\" is no single point, but has each structure converged again in HSE06. At each charge DFT relaxed starting structures about the site, and for a full shell that stayed there a learned potential proposed more. The lowest form at the site was taken, which needn't be the lowest in the cell. Where hops were searched, it then settled, step by step, into any lower minimum that it reaches with its electrons kept, either over less than 0.2 eV or, if that minimum is no hop away, by a way no higher than its lowest hop. Values are for the settled form unless they say otherwise. A vacancy lies at that O site of the perfect film which is left over when all O are matched to those by the least movement, so it can move while trapped electrons stay on some of the same metals. An ionised one often settles at another site, and its main level then includes that move. Annealing, which wasn't done, would let an ionised one find lower sites and the glass close up further about it, and so raise its levels. A formation energy has the Fermi level at the conduction edge, counts O from ½O₂ and H from ½H₂ at rest, and has Kumagai and Oba's correction for a charge's images. A level (q/q′) is the Fermi level at which those charges tie. Levels are counted from the same method's conduction edge in the perfect cell, with its atoms at rest, so a negative one is in the gap and a positive one in the band. That edge is at Γ, from a 2×2×2 mesh. Electrons that spread over more than a quarter of the atoms are the band's, and give no value. Atoms' shares and charges, lengths and harmonic wavenumbers are r²SCAN's. A free energy adds the ideal gas and three modes for each atom that comes or goes, and no other change in the film's vibrations or edges. To see whether the glass itself had relaxed, each full shell's form was undone, with any missing O put back in the best of up to 25 holes. A form one hop away wasn't, and may include such a gain. It's the end of one of the lowest few hops, and others may end lower. In, Ga and Zn count as bonded to O within 2.65, 2.35 and 2.5 Å, and to H within 2.45, 2.2 and 2.25. A bond to O is broken or made if it passes that by 0.15 Å on both sides. Coordinates are in Å from the O, the vacant site, the H or the middle of two H.", "film's_making": "The film is modelled by 7 cubic, periodic and stoichiometric cells of 162 atoms, with no surface and no hydrogen of their own. A learned potential cooled each from a melt, at 10 K/ps from 1,900 to 700 K, at no pressure. 1 more of this film's cells was dropped for beginning to crystallise. r²SCAN relaxed the cells to zero pressure, though a cube keeps a shear stress of about 1 GPa, and aged them: it put a vacancy (neutral, and +2) or a proton at each O, or a hydride beside each metal atom, relaxed, undid that and relaxed again, and kept any form that was over 0.04 eV lower with no O–O or metal–metal bond. A wider search can still find lower ones. A sputtered or ALD film isn't made so, and its structure may differ.", "known_errors": "At 34 sites r²SCAN's search was repeated with twice the effort and another seed. Of their 60 forms, 49 kept their energy within 0.05 eV. Seven came out lower, by up to 0.4 eV (about 30% of r²SCAN's gap), and four higher, by up to 0.75. Forms in five compositions were relaxed again in cells eight times as large, in r²SCAN at the lower cutoff and with no new search. Some bare vacancies then gave their electrons to the band, and fell by 0.4 to 1.5 eV (30% of r²SCAN's gap or more), so the small cell can hold forms that a film wouldn't. They were all three neutral ones whose filled level lay within 0.3 eV of the conduction edge, three of 13 from there to 0.7, and seven of nine at +1 within 0.6, but none of 13 deeper forms. With electrons kept at the defect, 39 levels moved by 0.05 eV (root mean square; 4% of that gap), and 81 formation energies by 0.06, but 20 others, in which more than five atoms move over 0.5 Å, by 0.18 (15%). At the same structures, 16 r²SCAN levels differed in VASP by 0.04 eV, and 40 formation energies by 0.07 (root mean squares; 3 and 5% of the gap). From each method's conduction edge, 29 levels lay on average 0.57 eV higher in r²SCAN than in the RPA with G₀W₀'s edge, and 0.40 higher in HSE06 (19 and 14% of G₀W₀'s gap). DD-PBE0's and HISS's differed from the RPA's by 2 and 5% of it (root mean squares), though their gaps are 17% wider. Where the ionised vacancy barely stays at its site, how far it settles depends on the search. ", "lab_check": "We found no measured thermodynamic level or formation energy of this defect in an amorphous film, so those and their trends with composition are unchecked. In crystalline ZnO, each method makes the vacancy deep, with no stable +1 charge, as is observed. Its filled level's depth there was 32% (1.0 eV) less than its absorption peak's energy in HSE06, which misses our bar of 0.8 eV, and 9 to 11% less in DD-PBE0 and HISS. With no bar set, 53 neutral vacancies' filled levels in amorphous InGaZnO₄ were compared with the mean optical depths of states in two sorts of transistor, which were put down to vacancies only by comparison with DFT. On average HSE06's were 17 and 31% too shallow, DD-PBE0's 36 and 13% too deep, and HISS's within 15%. HSE06's gap of amorphous InGaZnO₄ is 21% under measured ones, and DD-PBE0's and HISS's are 8 to 9% over.", "cell": {"atoms": "In30 Ga6 Zn36 O90", "side_Å": 12.78, "film's_density_g/cm³": 6.14}, "site": "cell 5, site 76 (Zn4), an O that was chosen at random, apart from its cell's others", "that_O_in_the_perfect_film": {"its_metals_(and_how_many_O_each_has)": "Zn at 1.91 Å (4 O), Zn at 1.93 Å (4 O), Zn at 1.94 Å (4 O), Zn at 1.98 Å (4 O)", "Bader_charge_e": -1.28, "electron's_potential_energy_over_the_mean_at_O_eV": -0.13, "atoms_within_3.5_Å_xyz": "O 0.00 0.00 0.00; Zn -0.38 1.78 -0.59; Zn -1.56 -0.71 0.90; Zn 1.60 -0.12 1.10; Zn 0.34 -1.08 -1.63; O 2.23 -1.79 0.17; O -0.71 -1.90 2.15; O 2.04 1.98 0.99; O -2.78 -1.20 -0.59; O -1.02 -0.38 -2.94; O 1.00 2.32 -1.85; O -2.27 1.98 -1.33; O 1.88 -0.36 -2.68; O -2.99 0.56 1.32; O -0.83 3.13 0.79; O -0.10 -2.98 -1.64"}, "cell's_gap_eV": {"r²SCAN": 1.11, "HSE06": 2.16, "DD-PBE0": 2.91, "HISS": 3.03, "HSE06, relaxed": 2.22}, "calculated_static_permittivity_in_the_correction": 13.6, "charges": [{"charge": "+2", "starting_structures": "30, of which 4 went to another place or bonding", "film's_change": {"furthest_move": "Zn by 1.33 Å", "move_over_0.5_Å": "2 Zn and 7 O", "bonds_broken": "3 In–O and 3 Zn–O", "bonds_made": "2 In–O, 2 Ga–O and 6 Zn–O"}, "atoms_within_3.5_Å_xyz": "Zn -0.51 1.77 -0.79; Zn 1.43 -0.35 1.45; Zn 0.61 -1.16 -1.63; O -0.86 0.09 -1.98; Zn -1.80 -0.71 1.21; O 1.78 -1.59 -0.06; O -0.33 -1.56 1.92; O 1.75 1.65 1.21; O -2.80 -1.26 -0.35; O 1.06 2.38 -1.77; O -0.84 3.05 0.72; Ga -2.13 -1.41 -2.05; O -0.60 -2.68 -1.90; O 2.02 -0.31 -2.70; O -3.07 0.66 1.37", "formation_energy_eV": {"r²SCAN": 3.21, "HSE06": 3.57, "DD-PBE0": 4.27, "HISS": 4.98, "HSE06, relaxed": 3.62}, "of_which_the_images'_correction_in_r²SCAN_eV": 0.29, "a_lower_form_one_hop_away": {"hop": "the vacancy moves", "barrier_in_r²SCAN_eV": 0.47, "formation_energy_eV": {"r²SCAN": 2.22, "HSE06": 2.39, "DD-PBE0": 3.06, "HISS": 3.37, "HSE06, relaxed": 2.44}}}, {"charge": "+1", "starting_structures": "3, of which 1 gave electrons to the conduction band", "trapped_electrons": {"of_the_highest_filled_level": "Zn with 3 O has 16% (and gains 0.26 e), Zn with 4 O has 13% (and gains 0.19 e), Zn with 3 O has 11% (and gains 0.18 e)", "closest_of_those_metals": "Zn–Zn at 2.97 Å, against 3.13 in the perfect film"}, "film's_change": {"furthest_move": "O by 0.66 Å", "move_over_0.5_Å": "3 O", "bonds_broken": "1 In–O and 1 Zn–O", "bonds_made": "1 Ga–O and 1 Zn–O"}, "trapped_electrons'_Kohn–Sham_level_eV": {"r²SCAN": -0.39, "HSE06": -0.9, "DD-PBE0": -1.59, "HISS": -1.41, "HSE06, relaxed": -1.0}, "formation_energy_eV": {"r²SCAN": 3.78, "HSE06": 3.89, "DD-PBE0": 4.25, "HISS": 4.78, "HSE06, relaxed": 3.92}, "of_which_the_images'_correction_in_r²SCAN_eV": 0.1}, {"charge": "0", "starting_structures": "30, of which 2 gave electrons to the conduction band", "trapped_electrons": {"of_the_highest_filled_level": "Zn with 3 O has 14% (and gains 0.43 e), Zn with 3 O has 13% (and gains 0.37 e), Zn with 3 O has 13% (and gains 0.36 e)", "closest_of_those_metals": "Zn–Zn at 2.58 Å, against 3.13 in the perfect film"}, "film's_change": {"furthest_move": "O by 0.64 Å", "move_over_0.5_Å": "2 O", "bonds_broken": "1 In–O and 1 Zn–O", "bonds_made": "1 Ga–O and 1 Zn–O"}, "atoms_within_3.5_Å_xyz": "Zn 1.18 0.06 1.02; Zn -1.35 -0.47 0.81; Zn -0.40 1.56 -0.48; Zn 0.49 -1.16 -1.65; O 1.72 -1.60 -0.11; O -0.88 -0.23 -2.74; O -0.73 -1.83 2.11; O -2.68 -1.22 -0.48; O 2.02 2.00 1.00; O 0.94 2.27 -1.78; O -2.24 1.98 -1.28; O -2.99 0.57 1.32; O -0.81 3.13 0.78; O 1.96 -0.34 -2.74; O -0.64 -2.79 -1.89; Ga -2.21 -1.46 -2.25; O 1.53 -0.24 3.13", "trapped_electrons'_Kohn–Sham_level_eV": {"r²SCAN": -0.57, "HSE06": -1.19, "DD-PBE0": -1.89, "HISS": -1.72, "HSE06, relaxed": -1.22}, "formation_energy_eV": {"r²SCAN": 3.51, "HSE06": 3.39, "DD-PBE0": 3.42, "HISS": 3.93, "HSE06, relaxed": 3.38}}], "level_(+2/0)_from_the_conduction_edge_eV": {"r²SCAN": 0.15, "HSE06": -0.09, "DD-PBE0": -0.42, "HISS": -0.52, "HSE06, relaxed": -0.12}, "that_level_with_the_lower_forms_one_hop_away_eV": {"r²SCAN": 0.65, "HSE06": 0.5, "DD-PBE0": 0.18, "HISS": 0.28, "HSE06, relaxed": 0.47}, "stable_charge_at_the_conduction_edge,_before_any_hop": {"r²SCAN": "+2", "HSE06": "0", "DD-PBE0": "0", "HISS": "0", "HSE06, relaxed": "0"}, "those_methods_agree_on_it": false, "levels_with_every_charge_at_the_chosen_site_eV": {"(+2/+1)": {"r²SCAN": 0.57, "HSE06": 0.32, "DD-PBE0": -0.02, "HISS": -0.2, "HSE06, relaxed": 0.3}, "(+1/0)": {"r²SCAN": -0.27, "HSE06": -0.5, "DD-PBE0": -0.83, "HISS": -0.85, "HSE06, relaxed": -0.54}}, "correlation_energy_U_there,_the_second_electron's_level_less_the_first's_eV": {"r²SCAN": -0.84, "HSE06": -0.82, "DD-PBE0": -0.82, "HISS": -0.65, "HSE06, relaxed": -0.84}, "notes": ["At charge +1, in r²SCAN, the highest filled level lies over the conduction edge or within 0.6 eV of it, so in a larger cell the band may take its electrons.", "In HSE06, DD-PBE0, HISS and relaxed HSE06, the other charge is the stable one after that hop."], "note_on_the_runs": "A run of rough relaxations has up to four, with the time of all and the steps of the longest.", "run_times": ["rough r²SCAN relaxations of a search, in our DFT code, 35 runs (161 to 162 atoms): 46 to 578 s each on 8 vCPUs (AMD EPYC, Intel Xeon).", "relaxations with a learned potential, and not DFT, 2 runs (161 atoms): 6 to 7 s each on one shared H100.", "r²SCAN relaxation and single point, in our DFT code, 5 runs (161 to 162 atoms): 135 to 242 s each on 8 vCPUs (AMD EPYC, Intel Xeon).", "single points in HSE06, DD-PBE0, HISS, with the search for lower states, in our DFT code, 3 runs (161 to 162 atoms): 35 to 48 s each on one H200.", "HSE06 relaxation and single point, in our DFT code, 3 runs (161 to 162 atoms): 20 to 26 s each on one H200.", "single points in HSE06, DD-PBE0, HISS, with the search for lower states, in our DFT code (161 atoms): 5,560 s on 16 vCPUs (Intel Xeon).", "HSE06 relaxation and single point, in our DFT code (161 atoms): 2,610 s on 16 vCPUs (Intel Xeon).", "the molecule O₂ in each method, in our DFT code (2 atoms): 66 s on one H200.", "r²SCAN force constants by finite differences, in our DFT code (162 atoms): 169 s on 8 vCPUs (AMD EPYC).", "r²SCAN relaxation and single point, in our DFT code (162 atoms): 17 s on one H200.", "single points in r²SCAN, HSE06, DD-PBE0, HISS, with the search for lower states, in our DFT code (162 atoms): 128 s on one H200.", "single points in HSE06, with the search for lower states, in our DFT code (162 atoms): 34 s on one H200."]}